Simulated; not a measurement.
{"material": "amorphous SiO₂/largely crystalline HfO₂ with an oxide layer of 75% Ag and 25% Mg", "family": "dipole layers between amorphous silica and largely crystalline hafnia", "design": {"dopant": "Mg", "codopant": "Ag", "share": 75}, "added_cations_1e14_per_cm2": {"Ag": 5.44, "Mg": 1.81}, "method": "Learned potentials made this structure. NEP89 quenched the two films, and PET-MAD relaxed them, and then, with every mass set to 25 u, melted the middle of the stack at 5000 K, held it at 3200 K for 4.5 ps, cooled it to 1400 K in 9 ps and then to 100 K, and relaxed it. r²SCAN at 500 eV (PAW, Γ point, dipole correction) then relaxed it for up to 12 steps, towards 0.12 eV/Å. Atoms tagged 0 stayed where the potentials put them, and those tagged 2 moved as one body. The undoped stacks' and crystalline oxides' values were calculated beforehand in the DFT code, with the same PAW files. A threshold shift is the vacuum step of a blank, which is the same stack with a layer of HfO₂, less this stack's.", "check_against_measurements": "This method missed its check: for six elements, differences between mean shifts were 0.32 V off, where 0.25 was allowed and predicting no change gives 0.44. That supports a large change's direction, and not its size. The other quantities are unchecked. No measured shift was compared for Ag.", "limits": "There is no silicon channel, gate metal or fixed charge, and the layer was put at the interface by hand. The potentials have no explicit long-range electrostatics. PET-MAD's energies favour large dipoles more than r²SCAN's do, so it probably exaggerates differences between layers. The slab's free faces can set its gap. The melt's height is fixed by an assumed volume for each oxide, which the added thickness mostly repeats.", "note": "This is one small glass. Its step scatters from glass to glass by 0.6 to 1.2 V, depending on the layer, so only the mean of many is a prediction. A state's shares are as the DFT code divides it among the atoms, and another division would give other shares.", "zero_of_the_shifts": "The blank only adds HfO₂ to HfO₂, which should shift nothing, yet its vacuum step lies 0.26 ± 0.05 V from that of the stack with no layer, for an unknown cause. So the zero of these shifts is unsure by about that much, and those from the blank were mostly more negative than the measured ones.", "threshold_shift_of_all_cells_V": {"mean": -0.831, "standard_error": 0.078, "cells": 123, "mean_from_the_stack_with_no_layer": -0.569}, "r2SCAN": {"vacuum_step_hafnia_less_silica_eV": -1.291, "slab_gap_eV": 2.369, "highest_filled_state_shares": {"Si": 0.01, "O": 0.45, "Hf": 0.02, "Mg": 0.0, "Ag": 0.52}, "lowest_empty_state_shares": {"Si": 0.02, "O": 0.42, "Hf": 0.04, "Mg": 0.11, "Ag": 0.42}, "threshold_shift_V": -0.683, "largest_force_left_eV_per_angstrom": 0.379, "dopants": {"Ag": {"effective_coordination_number": 2.98, "oxygen_bond_angstrom": 2.259, "share_of_its_oxygens_on_Si": 0.57, "share_of_its_oxygens_on_Hf": 0.43}, "Mg": {"effective_coordination_number": 3.88, "oxygen_bond_angstrom": 1.986, "share_of_its_oxygens_on_Si": 0.25, "share_of_its_oxygens_on_Hf": 0.88}}, "Si_O_Si_bridges": 45, "oxygens_on_one_Si": 6, "O_O_bonds": 0}, "structure_from_the_learned_potentials": {"cell_angstrom": [10.5, 10.5, 29.0], "elements": "Si Si O O O Si O Si Si O O Si O O Si O O O O O O Si O O Si Si Si Si O O O Si O O O O Si O Si O O O O O Si O O O Si O O Si O Si O O Si O O O Si O Si O O O O O Si O Si O O O O Hf O Hf O Hf O O Hf O Hf Hf O O Hf O O O Hf O Hf O Hf O O O Hf O Hf O Hf Hf O Hf O O O O O O O O O O O O Hf O O O O Hf Hf O O Hf O O O Hf Hf Hf O Hf O O Hf O O O O Mg Ag Ag O Ag Ag O Ag O Ag O Mg", "tags": "0110110001000111101101101011110110011101111111001001001110100000110001002121111122221222211212122111112211122121112121212212121212222122211122111111111111111", "positions_angstrom": [[5.265, 9.789, 6.524], [7.502, 5.784, 9.54], [4.928, 4.428, 10.851], [4.364, 3.748, 6.929], [7.754, 8.99, 12.248], [1.69, 4.276, 14.407], [2.082, 4.79, 7.58], [4.171, 7.804, 8.538], [0.012, 1.104, 7.251], [3.695, 9.528, 12.212], [4.382, 6.175, 8.257], [0.307, 8.926, 6.26], [2.952, 1.602, 7.734], [9.544, 1.409, 13.277], [9.206, 8.551, 11.693], [8.184, 3.618, 13.75], [8.617, 5.413, 10.665], [5.263, 8.869, 7.902], [9.839, 3.321, 11.567], [10.206, 9.823, 11.821], [6.665, 4.502, 9.05], [3.502, 8.014, 11.614], [1.792, 2.927, 9.475], [0.81, 10.486, 6.363], [0.095, 0.174, 13.131], [8.231, 9.89, 6.496], [0.876, 6.561, 12.446], [5.532, 5.792, 11.514], [2.974, 3.646, 13.636], [1.64, 0.633, 12.776], [0.596, 0.721, 8.749], [6.665, 4.225, 13.857], [0.297, 3.539, 14.035], [3.448, 6.298, 5.888], [4.139, 8.991, 5.598], [6.51, 5.356, 12.708], [2.975, 0.473, 11.835], [6.876, 2.553, 11.016], [2.056, 1.378, 9.067], [1.98, 7.652, 12.0], [9.254, 8.187, 10.11], [10.492, 9.885, 14.531], [6.382, 6.646, 10.393], [5.582, 3.022, 13.732], [10.009, 4.624, 10.625], [3.85, 1.308, 14.773], [1.498, 8.148, 5.469], [10.365, 4.466, 9.056], [9.549, 3.021, 13.135], [6.758, 9.815, 5.838], [2.825, 8.132, 7.679], [5.961, 3.36, 10.024], [8.307, 6.558, 8.349], [2.994, 7.885, 6.072], [3.841, 8.103, 10.063], [2.702, 0.491, 10.247], [4.083, 2.432, 13.646], [8.932, 0.849, 6.888], [9.947, 7.346, 12.602], [9.318, 9.075, 5.57], [3.603, 5.219, 7.149], [0.397, 2.699, 7.141], [4.455, 2.186, 7.536], [5.073, 0.924, 6.699], [3.961, 1.677, 12.193], [0.731, 5.468, 11.289], [5.297, 2.321, 8.935], [10.45, 8.149, 7.678], [1.056, 3.74, 8.249], [4.46, 6.847, 12.222], [9.045, 8.014, 8.507], [8.076, 9.159, 7.93], [2.275, 5.819, 23.472], [7.468, 4.783, 17.915], [9.271, 5.819, 23.468], [0.609, 0.931, 19.365], [2.521, 8.221, 16.113], [4.181, 6.021, 19.253], [7.655, 7.455, 17.723], [7.552, 0.847, 19.422], [9.264, 3.01, 23.528], [2.27, 0.569, 23.478], [0.522, 1.861, 23.106], [0.526, 0.607, 21.522], [9.282, 8.694, 18.345], [9.278, 9.698, 22.008], [9.276, 0.57, 23.479], [0.521, 3.333, 21.719], [4.023, 7.109, 23.104], [4.682, 1.758, 17.599], [5.809, 4.718, 19.866], [5.772, 8.259, 23.531], [7.516, 6.144, 19.489], [5.768, 0.568, 23.464], [2.098, 8.764, 17.938], [7.531, 0.602, 21.522], [2.274, 4.446, 22.0], [9.212, 4.721, 19.904], [2.475, 7.205, 19.185], [2.42, 1.999, 19.181], [5.812, 3.301, 18.289], [5.854, 9.97, 19.721], [9.268, 4.444, 22.002], [7.509, 5.855, 21.522], [0.559, 6.151, 19.396], [4.079, 0.759, 19.348], [2.015, 4.205, 15.972], [5.766, 4.449, 22.004], [2.275, 3.011, 23.529], [9.264, 9.977, 19.901], [2.273, 8.261, 23.53], [0.432, 10.036, 17.894], [2.248, 10.02, 19.814], [4.957, 6.885, 17.421], [7.527, 8.579, 21.719], [0.369, 2.333, 17.794], [5.768, 5.817, 23.482], [9.298, 1.996, 19.739], [4.011, 0.6, 21.517], [3.994, 9.751, 17.892], [5.774, 9.69, 22.001], [5.766, 3.009, 23.529], [7.706, 10.014, 17.831], [4.024, 8.576, 21.711], [6.383, 4.973, 15.234], [4.018, 1.86, 23.098], [2.028, 3.662, 17.915], [4.02, 3.323, 21.703], [2.169, 4.75, 19.759], [7.522, 7.108, 23.106], [0.526, 8.579, 21.709], [0.527, 5.856, 21.517], [7.516, 3.329, 21.709], [9.221, 3.442, 18.329], [0.526, 7.113, 23.1], [2.275, 9.697, 22.002], [4.027, 5.852, 21.52], [5.885, 8.691, 17.971], [5.825, 9.294, 15.99], [9.258, 7.257, 19.767], [7.518, 1.863, 23.1], [9.278, 8.259, 23.531], [5.808, 2.016, 19.818], [4.042, 4.387, 17.998], [0.299, 4.827, 17.934], [4.695, 0.408, 16.209], [2.763, 9.731, 14.618], [7.194, 0.566, 11.598], [0.36, 7.52, 17.811], [4.186, 6.96, 15.134], [6.802, 9.073, 14.148], [5.822, 7.29, 19.663], [0.434, 7.748, 15.214], [7.577, 2.257, 17.863], [8.809, 10.284, 15.839], [1.404, 5.852, 13.846], [6.673, 6.094, 16.634]]}, "structure_after_r2SCAN": {"cell_angstrom": [10.5, 10.5, 29.0], "elements": "Si Si O O O Si O Si Si O O Si O O Si O O O O O O Si O O Si Si Si Si O O O Si O O O O Si O Si O O O O O Si O O O Si O O Si O Si O O Si O O O Si O Si O O O O O Si O Si O O O O Hf O Hf O Hf O O Hf O Hf Hf O O Hf O O O Hf O Hf O Hf O O O Hf O Hf O Hf Hf O Hf O O O O O O O O O O O O Hf O O O O Hf Hf O O Hf O O O Hf Hf Hf O Hf O O Hf O O O O Mg Ag Ag O Ag Ag O Ag O Ag O Mg", "tags": "0110110001000111101101101011110110011101111111001001001110100000110001002121111122221222211212122111112211122121112121212212121212222122211122111111111111111", "positions_angstrom": [[5.265, 9.789, 6.524], [7.523, 5.771, 9.552], [5.112, 4.421, 11.027], [4.364, 3.748, 6.929], [7.741, 8.958, 11.992], [1.931, 4.496, 14.187], [2.082, 4.79, 7.58], [4.171, 7.804, 8.538], [0.012, 1.104, 7.251], [3.858, 9.616, 12.194], [4.382, 6.175, 8.257], [0.307, 8.926, 6.26], [2.952, 1.602, 7.734], [9.759, 1.547, 13.334], [9.268, 8.647, 11.599], [8.356, 3.746, 13.738], [8.63, 5.384, 10.679], [5.263, 8.869, 7.902], [10.064, 3.467, 11.642], [10.156, 10.001, 11.721], [6.665, 4.502, 9.05], [3.609, 8.115, 11.614], [1.789, 2.926, 9.477], [0.81, 10.486, 6.363], [0.238, 0.27, 13.002], [8.231, 9.89, 6.496], [0.937, 6.757, 12.299], [5.643, 5.844, 11.645], [3.053, 3.847, 13.202], [1.741, 0.77, 12.583], [0.596, 0.721, 8.749], [6.845, 4.335, 13.996], [0.497, 3.698, 14.134], [3.448, 6.298, 5.888], [4.139, 8.991, 5.598], [6.566, 5.576, 12.97], [3.143, 0.538, 11.779], [6.994, 2.533, 10.94], [2.056, 1.378, 9.067], [2.048, 7.846, 11.895], [9.38, 8.186, 10.065], [10.732, 9.902, 14.354], [6.458, 6.637, 10.468], [5.719, 3.208, 13.729], [10.082, 4.713, 10.617], [3.874, 1.804, 14.754], [1.498, 8.148, 5.469], [10.365, 4.466, 9.056], [9.766, 3.165, 13.201], [6.758, 9.815, 5.838], [2.825, 8.132, 7.679], [6.012, 3.352, 10.028], [8.307, 6.558, 8.349], [2.994, 7.885, 6.072], [3.942, 8.132, 10.062], [2.824, 0.526, 10.196], [4.193, 2.698, 13.466], [8.932, 0.849, 6.888], [10.013, 7.507, 12.546], [9.318, 9.075, 5.57], [3.603, 5.219, 7.149], [0.397, 2.699, 7.141], [4.455, 2.186, 7.536], [5.073, 0.924, 6.699], [4.156, 1.73, 12.145], [0.774, 5.687, 11.125], [5.297, 2.321, 8.935], [10.45, 8.149, 7.678], [1.056, 3.74, 8.249], [4.522, 6.922, 12.26], [9.045, 8.014, 8.507], [8.076, 9.159, 7.93], [3.022, 6.548, 23.092], [8.315, 5.514, 17.502], [10.018, 6.548, 23.089], [1.3, 1.604, 19.002], [3.212, 8.83, 15.863], [4.91, 6.672, 18.89], [8.361, 8.145, 17.306], [8.247, 1.605, 19.058], [10.011, 3.738, 23.148], [3.017, 1.297, 23.098], [1.269, 2.589, 22.726], [1.273, 1.336, 21.143], [9.987, 9.398, 17.978], [10.024, 10.427, 21.629], [10.023, 1.299, 23.1], [1.268, 4.062, 21.34], [4.77, 7.838, 22.725], [5.392, 2.428, 17.161], [6.578, 5.404, 19.406], [6.519, 8.988, 23.152], [8.254, 6.832, 19.085], [6.515, 1.297, 23.085], [2.826, 9.439, 17.683], [8.278, 1.33, 21.142], [3.021, 5.175, 21.621], [9.978, 5.444, 19.523], [3.218, 7.868, 18.869], [3.149, 2.676, 18.851], [6.539, 4.018, 17.69], [6.55, 10.676, 19.409], [10.015, 5.173, 21.623], [8.256, 6.584, 21.143], [1.275, 6.821, 19.041], [4.84, 1.493, 18.981], [2.613, 4.601, 15.611], [6.513, 5.178, 21.625], [3.022, 3.74, 23.149], [10.031, 10.704, 19.516], [3.02, 8.99, 23.151], [1.152, 10.708, 17.517], [2.96, 10.712, 19.463], [5.727, 7.51, 17.044], [8.274, 9.308, 21.34], [1.097, 2.992, 17.468], [6.515, 6.546, 23.103], [10.005, 2.72, 19.389], [4.758, 1.328, 21.137], [4.715, 10.416, 17.581], [6.52, 10.419, 21.622], [6.512, 3.738, 23.149], [8.331, 10.674, 17.575], [4.771, 9.304, 21.332], [6.76, 4.909, 15.506], [4.765, 2.588, 22.719], [2.764, 4.296, 17.603], [4.767, 4.052, 21.324], [2.9, 5.432, 19.417], [8.269, 7.837, 22.727], [1.273, 9.308, 21.33], [1.274, 6.585, 21.138], [8.262, 4.058, 21.33], [9.963, 4.134, 17.95], [1.273, 7.842, 22.721], [3.021, 10.426, 21.623], [4.774, 6.581, 21.141], [6.603, 9.366, 17.688], [6.464, 10.029, 15.678], [9.955, 7.983, 19.4], [8.265, 2.591, 22.721], [10.025, 8.988, 23.152], [6.524, 2.74, 19.345], [4.717, 5.067, 17.626], [1.068, 5.509, 17.558], [5.187, 1.002, 15.875], [2.316, 10.751, 15.038], [7.257, 0.536, 11.393], [1.074, 8.199, 17.512], [4.867, 7.851, 14.824], [7.032, 9.37, 13.856], [6.54, 7.992, 19.299], [1.196, 7.811, 15.161], [8.337, 2.948, 17.458], [8.911, 10.764, 15.383], [1.482, 6.015, 13.655], [7.352, 6.659, 16.182]]}, "run_times": ["melt and quench of 2 cells with the learned potential PET-MAD, 64 runs (157 atoms): 2,581 to 6,597 s each on 4 vCPUs (AMD EPYC, Intel Xeon).", "r²SCAN relaxation, 125 runs (157 atoms): 120 to 1,118 s each on 16 vCPUs (AMD EPYC, Intel Xeon).", "HSE06 single point, 4 runs (157 atoms): 373 to 488 s each on 16 vCPUs (AMD EPYC)."]}